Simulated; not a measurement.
{"formula": "NaCaZnScSi4O12", "space_group": "C2", "property": "spin–orbit splittings at the band edges", "method": {"name": "r²SCAN with spin–orbit coupling", "program": "dft", "known_error": "In our tests on 11 semiconductors with no atom heavier than tellurium, r²SCAN's split-off energies were typically 5% under the measured ones (in Carrier and Wei, arXiv:cond-mat/0403409), while its gaps are usually too narrow, and its spin splittings have had only one test against measurement (Sakano et al., arXiv:1205.3005)."}, "notes": ["The bands, and so the gap, were made self-consistent with spin–orbit coupling, with no atom moved.", "Coordinates of k are in the reciprocal axes of the conventional cell.", "The remaining notes are on the crystal's structure and ground state.", "The gap in r²SCAN is typically 20 to 30% too narrow, by our tests."], "structure": {"cell": {"a": 9.832, "b": 8.977, "c": 5.295, "beta": 106.19}, "sites": [["Na", "2a", 0, -0.0004, 0], ["Ca", "2b", 0, 0.3959, 0.5], ["Zn", "2a", 0, 0.5994, 0], ["Sc", "2b", 0, 0.7975, 0.5], ["Si", "4c", 0.2111, 0.1075, 0.511], ["Si", "4c", 0.2112, 0.2887, 0.0131], ["O", "4c", 0.1176, 0.6108, 0.4011], ["O", "4c", 0.1183, 0.7808, 0.8939], ["O", "4c", 0.1379, 0.4462, 0.9278], ["O", "4c", 0.1411, 0.9477, 0.4368], ["O", "4c", 0.149, 0.2151, 0.2473], ["O", "4c", 0.1505, 0.1859, 0.7408]], "relaxed_in": "r²SCAN", "starting_structure": "a calculated one from the Materials Project"}, "values": {"r²SCAN_gap_without_the_coupling_eV": 5.44, "r²SCAN_gap_with_the_coupling_eV": 5.44, "valence_top_at": "near k = (0, 0.67, 0)", "conduction_bottom_at": "Γ", "valence_spin_splitting_meV": 4, "conduction_spin_splitting_meV": 0, "conduction_spin_splitting_coefficient_α_eV_Å": "under 0.05"}, "ground_state": {"method": "r²SCAN", "program": "dft", "energy_above_hull_meV_per_atom": 4, "magnetic_order": "none"}, "notes_on_the_results": {"notes": ["Without the coupling, neither edge is a threefold level that lies clear of the other bands, so no split-off energy is given.", "Spins at the valence edge: the band's two branches lie 3.6 meV apart. The edge is a valley away from the k-points at which time reversal makes them meet, so it has no linear coefficient.", "Spins at the conduction edge: the band's two branches lie within 1 meV of each other. Near Γ they have no splitting that is linear in k, or one with a coefficient under 0.05 eV Å."]}, "run_times": {"this_property": ["r²SCAN+SOC single point with band energies (20 atoms, 45 k-points, with a search for the band edges over many further k-points): 30 s on 16 vCPUs (AMD EPYC)."]}}